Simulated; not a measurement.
{"material": "amorphous SiO₂/largely crystalline HfO₂ with an oxide layer of Hg", "family": "dipole layers between amorphous silica and largely crystalline hafnia", "design": {"dopant": "Hg", "codopant": null, "share": 50}, "added_cations_1e14_per_cm2": {"Hg": 7.26}, "method": "Learned potentials made this structure. NEP89 quenched the two films, and PET-MAD relaxed them, and then, with every mass set to 25 u, melted the middle of the stack at 5000 K, held it at 3200 K for 4.5 ps, cooled it to 1400 K in 9 ps and then to 100 K, and relaxed it. r²SCAN at 500 eV (PAW, Γ point, dipole correction) then relaxed it for up to 12 steps, towards 0.12 eV/Å. Atoms tagged 0 stayed where the potentials put them, and those tagged 2 moved as one body. The undoped stacks' and crystalline oxides' values were calculated beforehand in the DFT code, with the same PAW files. A threshold shift is the vacuum step of a blank, which is the same stack with a layer of HfO₂, less this stack's.", "check_against_measurements": "This method missed its check: for six elements, differences between mean shifts were 0.32 V off, where 0.25 was allowed and predicting no change gives 0.44. That supports a large change's direction, and not its size. The other quantities are unchecked. No measured shift was compared for Hg.", "limits": "There is no silicon channel, gate metal or fixed charge, and the layer was put at the interface by hand. The potentials have no explicit long-range electrostatics. PET-MAD's energies favour large dipoles more than r²SCAN's do, so it probably exaggerates differences between layers. The slab's free faces can set its gap. The melt's height is fixed by an assumed volume for each oxide, which the added thickness mostly repeats.", "note": "This is one small glass. Its step scatters from glass to glass by 0.6 to 1.2 V, depending on the layer, so only the mean of many is a prediction. A state's shares are as the DFT code divides it among the atoms, and another division would give other shares.", "zero_of_the_shifts": "The blank only adds HfO₂ to HfO₂, which should shift nothing, yet its vacuum step lies 0.26 ± 0.05 V from that of the stack with no layer, for an unknown cause. So the zero of these shifts is unsure by about that much, and those from the blank were mostly more negative than the measured ones.", "r2SCAN": {"vacuum_step_hafnia_less_silica_eV": -0.749, "slab_gap_eV": 2.104, "highest_filled_state_shares": {"O": 0.94, "Si": 0.0, "Hf": 0.05, "Hg": 0.01}, "lowest_empty_state_shares": {"O": 0.51, "Si": 0.03, "Hf": 0.02, "Hg": 0.44}, "threshold_shift_V": -0.844, "largest_force_left_eV_per_angstrom": 0.095, "dopants": {"Hg": {"effective_coordination_number": 2.14, "oxygen_bond_angstrom": 2.026, "share_of_its_oxygens_on_Si": 0.33, "share_of_its_oxygens_on_Hf": 0.5}}, "Si_O_Si_bridges": 45, "oxygens_on_one_Si": 6, "O_O_bonds": 0}, "structure_from_the_learned_potentials": {"cell_angstrom": [10.5, 10.5, 29.0], "elements": "O O O Si O Si O Si O O O Si Si O Si O Si O O Si O O O Si Si O O O Si Si O Si O Si O Si O Si O Si O O Si O Si O O O O Si O O O O O O O O O O Si O Si O Si O O O O O Si O O O O O Hf O Hf Hf Hf Hf O O O O Hf O O Hf O O Hf O O Hf O O Hf O O O Hf O O O O Hf O Hf Hf O O O Hf O Hf O Hf O Hf O O Hf O O O O O O O O O O Hf Hf O Hf O Hf O O Hf O Hg O Hg O O O O O Hg Hg Hg Hg Hg O O Hg", "tags": "0001011001011100000101101101110001101010100110110100101011000011010100011111211122112121222222122211211121212212221112121112222121121121221221121111111111111111", "positions_angstrom": [[5.747, 2.725, 7.625], [1.735, 3.892, 5.657], [0.318, 4.396, 7.803], [6.298, 3.041, 9.129], [6.294, 5.914, 7.485], [5.006, 3.892, 11.647], [1.747, 3.706, 9.949], [0.259, 4.372, 6.176], [9.318, 0.576, 5.395], [8.275, 6.103, 12.051], [5.131, 6.697, 5.39], [9.723, 9.62, 10.69], [0.748, 4.845, 9.324], [2.712, 1.344, 11.198], [8.843, 1.992, 6.055], [10.344, 5.91, 5.773], [7.461, 5.685, 8.587], [9.013, 8.357, 6.035], [1.593, 8.544, 7.759], [6.892, 8.122, 10.442], [6.5, 4.325, 5.434], [5.661, 8.938, 9.757], [10.05, 9.864, 12.266], [5.953, 2.95, 6.036], [1.563, 7.942, 9.253], [6.418, 7.785, 11.976], [3.918, 0.04, 8.622], [10.038, 4.986, 10.433], [9.774, 5.508, 11.975], [4.245, 8.957, 8.969], [9.634, 3.344, 5.565], [9.035, 6.769, 6.237], [1.346, 0.962, 8.427], [2.173, 2.877, 11.298], [0.819, 2.693, 12.201], [6.416, 5.857, 5.856], [0.385, 8.622, 10.107], [2.049, 9.017, 6.276], [6.899, 1.838, 10.038], [10.226, 0.905, 8.458], [7.052, 6.65, 9.792], [4.352, 7.884, 7.728], [3.193, 3.701, 6.385], [1.45, 6.323, 9.241], [6.79, 6.335, 12.679], [0.735, 9.336, 5.419], [3.016, 8.374, 9.908], [5.633, 5.284, 12.202], [9.304, 1.963, 7.624], [7.081, 1.718, 11.685], [8.743, 6.346, 7.81], [9.842, 10.011, 7.731], [9.7, 4.36, 13.125], [4.4, 3.028, 5.472], [8.287, 8.922, 10.383], [3.531, 5.275, 6.866], [5.14, 3.776, 10.017], [3.405, 3.764, 11.993], [7.236, 1.981, 5.72], [2.794, 10.474, 6.384], [9.833, 9.723, 6.131], [7.792, 6.409, 5.282], [9.869, 2.761, 12.963], [8.573, 2.216, 12.147], [3.943, 6.858, 6.492], [9.799, 0.607, 9.999], [7.516, 4.09, 8.904], [0.378, 6.597, 12.413], [2.828, 7.73, 5.679], [3.059, 2.506, 7.507], [2.815, 0.906, 7.737], [6.866, 0.216, 12.195], [2.226, 0.563, 19.086], [1.915, 5.114, 16.383], [9.204, 2.702, 20.051], [2.547, 5.81, 19.058], [0.435, 5.643, 23.288], [7.363, 2.619, 18.044], [0.492, 1.374, 15.994], [0.487, 1.408, 19.636], [2.186, 8.307, 22.183], [7.434, 5.644, 23.288], [1.683, 10.456, 15.038], [7.516, 10.254, 18.085], [7.436, 6.896, 21.704], [10.047, 2.034, 14.399], [9.184, 8.307, 22.186], [5.774, 2.882, 20.127], [7.433, 4.172, 21.9], [5.682, 3.056, 22.19], [0.434, 9.422, 21.9], [9.183, 4.496, 23.715], [7.436, 0.391, 23.294], [7.432, 1.645, 21.712], [0.191, 4.977, 18.819], [0.435, 0.39, 23.294], [5.689, 9.744, 23.716], [2.184, 4.494, 23.718], [2.011, 4.082, 18.023], [2.041, 2.936, 20.045], [7.437, 9.424, 21.897], [5.719, 8.201, 20.087], [7.225, 6.934, 19.576], [6.14, 5.012, 16.675], [5.679, 1.688, 23.667], [3.982, 3.233, 18.212], [2.183, 6.936, 23.656], [0.717, 6.818, 19.543], [5.684, 6.939, 23.658], [3.933, 5.643, 23.286], [9.093, 3.848, 18.276], [3.931, 4.17, 21.898], [9.182, 9.742, 23.718], [9.186, 1.686, 23.667], [7.607, 6.167, 16.104], [9.306, 7.47, 15.372], [5.843, 4.136, 18.419], [2.182, 1.684, 23.669], [9.26, 9.123, 18.142], [5.682, 4.498, 23.712], [3.837, 1.661, 19.601], [3.462, 8.826, 13.42], [7.753, 7.532, 17.671], [2.182, 3.053, 22.193], [0.434, 6.895, 21.703], [3.935, 6.896, 21.703], [2.187, 9.741, 23.714], [0.204, 2.487, 17.826], [9.187, 6.937, 23.66], [10.049, 10.37, 16.784], [2.176, 8.131, 20.126], [0.434, 1.643, 21.711], [5.414, 0.542, 19.313], [3.847, 8.217, 17.636], [9.182, 3.055, 22.192], [3.92, 7.343, 19.38], [3.931, 1.644, 21.711], [5.687, 8.307, 22.184], [7.74, 5.044, 19.135], [3.937, 0.391, 23.294], [3.939, 9.423, 21.9], [9.147, 7.816, 19.969], [7.28, 1.264, 19.55], [0.434, 4.17, 21.901], [2.714, 9.219, 16.37], [0.384, 7.91, 17.962], [2.204, 0.407, 12.987], [9.465, 0.082, 19.568], [6.868, 6.489, 14.261], [2.192, 2.456, 16.382], [8.945, 4.782, 16.481], [5.91, 2.704, 12.295], [9.568, 8.669, 13.797], [2.104, 7.563, 12.692], [5.138, 9.824, 12.749], [3.907, 1.801, 15.636], [0.476, 6.346, 15.833], [5.368, 5.87, 19.256], [5.462, 0.8, 14.889], [6.444, 0.169, 16.491]]}, "structure_after_r2SCAN": {"cell_angstrom": [10.5, 10.5, 29.0], "elements": "O O O Si O Si O Si O O O Si Si O Si O Si O O Si O O O Si Si O O O Si Si O Si O Si O Si O Si O Si O O Si O Si O O O O Si O O O O O O O O O O Si O Si O Si O O O O O Si O O O O O Hf O Hf Hf Hf Hf O O O O Hf O O Hf O O Hf O O Hf O O Hf O O O Hf O O O O Hf O Hf Hf O O O Hf O Hf O Hf O Hf O O Hf O O O O O O O O O O Hf Hf O Hf O Hf O O Hf O Hg O Hg O O O O O Hg Hg Hg Hg Hg O O Hg", "tags": "0001011001011100000101101101110001101010100110110100101011000011010100011111211122112121222222122211211121212212221112121112222121121121221221121111111111111111", "positions_angstrom": [[5.747, 2.725, 7.625], [1.735, 3.892, 5.657], [0.318, 4.396, 7.803], [6.263, 3.07, 9.118], [6.294, 5.914, 7.485], [4.902, 3.951, 11.573], [1.647, 3.742, 9.944], [0.259, 4.372, 6.176], [9.318, 0.576, 5.395], [8.118, 6.082, 12.057], [5.131, 6.697, 5.39], [9.722, 9.66, 10.68], [0.685, 4.899, 9.319], [2.634, 1.372, 11.157], [8.843, 1.992, 6.055], [10.344, 5.91, 5.773], [7.461, 5.685, 8.587], [9.013, 8.357, 6.035], [1.593, 8.544, 7.759], [6.894, 8.168, 10.381], [6.5, 4.325, 5.434], [5.701, 8.992, 9.66], [10.002, 9.943, 12.248], [5.953, 2.95, 6.036], [1.571, 7.972, 9.262], [6.354, 7.876, 11.888], [3.918, 0.04, 8.622], [9.945, 5.087, 10.387], [9.654, 5.606, 11.931], [4.252, 8.966, 8.95], [9.634, 3.344, 5.565], [9.035, 6.769, 6.237], [1.346, 0.962, 8.427], [2.084, 2.898, 11.272], [0.727, 2.69, 12.167], [6.416, 5.857, 5.856], [0.413, 8.689, 10.116], [2.049, 9.017, 6.276], [6.795, 1.835, 10.009], [10.226, 0.905, 8.458], [7.064, 6.684, 9.765], [4.352, 7.884, 7.728], [3.193, 3.701, 6.385], [1.428, 6.357, 9.254], [6.618, 6.409, 12.586], [0.735, 9.336, 5.419], [3.035, 8.383, 9.902], [5.467, 5.386, 12.063], [9.304, 1.963, 7.624], [6.978, 1.778, 11.652], [8.743, 6.346, 7.81], [9.842, 10.011, 7.731], [9.696, 4.438, 13.048], [4.4, 3.028, 5.472], [8.299, 8.948, 10.358], [3.531, 5.275, 6.866], [5.077, 3.821, 9.947], [3.315, 3.793, 11.939], [7.236, 1.981, 5.72], [2.794, 10.474, 6.384], [9.833, 9.723, 6.131], [7.792, 6.409, 5.282], [9.754, 2.837, 12.867], [8.47, 2.334, 12.012], [3.943, 6.858, 6.492], [9.791, 0.642, 9.99], [7.516, 4.09, 8.904], [0.172, 6.781, 12.346], [2.828, 7.73, 5.679], [3.059, 2.506, 7.507], [2.815, 0.906, 7.737], [6.764, 0.289, 12.203], [1.782, 0.688, 18.851], [1.453, 5.167, 16.168], [8.747, 2.802, 19.818], [2.108, 5.903, 18.85], [-0.015, 5.76, 23.07], [6.928, 2.74, 17.807], [0.174, 1.406, 15.875], [0.038, 1.508, 19.434], [1.736, 8.424, 21.966], [6.983, 5.761, 23.07], [1.359, 10.472, 14.878], [7.138, 10.422, 17.851], [6.985, 7.013, 21.487], [9.774, 2.087, 14.287], [8.734, 8.424, 21.968], [5.349, 2.983, 19.907], [6.982, 4.289, 21.682], [5.231, 3.173, 21.972], [-0.017, 9.539, 21.683], [8.732, 4.613, 23.498], [6.985, 0.508, 23.076], [6.982, 1.762, 21.495], [-0.244, 5.068, 18.617], [-0.016, 0.507, 23.077], [5.238, 9.861, 23.498], [1.734, 4.611, 23.5], [1.588, 4.185, 17.84], [1.596, 3.048, 19.823], [6.986, 9.542, 21.679], [5.272, 8.318, 19.866], [6.774, 7.04, 19.393], [5.681, 5.138, 16.473], [5.229, 1.805, 23.449], [3.562, 3.359, 18.016], [1.732, 7.053, 23.438], [0.278, 6.906, 19.348], [5.234, 7.056, 23.44], [3.482, 5.76, 23.068], [8.672, 3.948, 18.046], [3.48, 4.287, 21.68], [8.732, 9.859, 23.501], [8.735, 1.803, 23.449], [7.184, 6.277, 15.997], [8.903, 7.64, 15.289], [5.418, 4.249, 18.216], [1.731, 1.801, 23.451], [8.824, 9.201, 17.963], [5.231, 4.615, 23.494], [3.4, 1.769, 19.377], [3.364, 8.859, 13.393], [7.286, 7.693, 17.504], [1.732, 3.17, 21.975], [-0.017, 7.012, 21.485], [3.484, 7.013, 21.485], [1.736, 9.858, 23.496], [-0.218, 2.583, 17.609], [8.736, 7.054, 23.442], [9.685, 10.429, 16.62], [1.738, 8.232, 19.898], [-0.016, 1.76, 21.493], [4.978, 0.678, 19.016], [3.488, 8.207, 17.416], [8.732, 3.172, 21.974], [3.486, 7.416, 19.206], [3.481, 1.761, 21.493], [5.236, 8.424, 21.966], [7.322, 5.174, 18.875], [3.486, 0.508, 23.076], [3.488, 9.54, 21.682], [8.705, 7.936, 19.768], [6.842, 1.396, 19.333], [-0.016, 4.287, 21.683], [2.393, 9.252, 16.186], [-0.077, 7.961, 17.757], [2.026, 0.447, 12.918], [9.042, 0.174, 19.384], [6.544, 6.608, 14.149], [1.84, 2.526, 16.232], [8.533, 4.898, 16.268], [5.832, 2.799, 12.239], [9.321, 8.836, 13.768], [1.942, 7.656, 12.696], [5.004, 9.885, 12.687], [3.545, 1.933, 15.442], [0.056, 6.454, 15.662], [4.943, 5.952, 19.112], [5.103, 0.981, 14.652], [6.061, 0.326, 16.264]]}, "run_times": ["melt and quench of 2 cells with the learned potential PET-MAD, 64 runs (160 atoms): 2,447 to 7,797 s each on 4 vCPUs (AMD EPYC, Intel Xeon).", "r²SCAN relaxation, 121 runs (160 atoms): 114 to 1,939 s each on 16 vCPUs (AMD EPYC, Intel Xeon).", "HSE06 single point, 3 runs (160 atoms): 553 to 1,151 s each on 16 vCPUs (AMD EPYC, Intel Xeon)."]}